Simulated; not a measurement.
{"formula": "CuAlS2", "space_group": "I-42d", "property": "the gap, split-off energies, and Rashba and valley splittings of an insulator", "method": {"name": "a study of the band edges with spin–orbit coupling, starting from the crystal as relaxed in r²SCAN", "program": "dft", "settings": {"functional": "r2SCAN"}, "run_in": "r²SCAN with spin–orbit coupling", "as_run": ["The DFT code calculated the crystal again in r²SCAN with spin–orbit coupling, self-consistently and with no atom moved."], "in_general": "The DFT code finds the band edges self-consistently with spin–orbit coupling, on the ground state's structure. A Rashba or other linear coefficient is half the slope at which the spins' branches part, from where time reversal joins them. In r²SCAN, split-off energies lie typically 5% under the measurements in Carrier and Wei (arXiv:cond-mat/0403409). One giant Rashba splitting matches Sakano's photoemission (arXiv:1205.3005). The gaps are too narrow. The DFT code gives the levels and spins. Our own scripts take their differences and slopes, and take the crystal field out of a split-off energy by Hopfield's model."}, "notes": ["The DFT code calculated the crystal again in r²SCAN with spin–orbit coupling, self-consistently and with no atom moved."], "values": {"band_gap_with_spin–orbit_coupling_in_r²SCAN_in_eV": 2.27, "split-off_energy_of_the_valence_edge_in_r²SCAN_in_eV": null, "spin_splitting_at_the_valence_edge_in_r²SCAN_in_meV": 0, "linear_coefficient_of_the_valence_edge's_spin_splitting_in_r²SCAN_in_eV_Å": 0.03, "share_of_Rashba's_pattern_in_the_valence_edge's_spins_in_r²SCAN_in_%": 0, "share_of_the_valence_edge's_spins_on_one_axis_in_r²SCAN_in_%": null, "overall_share_of_the_valence_edge's_spins_on_one_axis_in_r²SCAN_in_%": null, "split-off_energy_of_the_conduction_edge_in_r²SCAN_in_eV": null, "spin_splitting_at_the_conduction_edge_in_r²SCAN_in_meV": 0, "linear_coefficient_of_the_conduction_edge's_spin_splitting_in_r²SCAN_in_eV_Å": 0.04, "share_of_Rashba's_pattern_in_the_conduction_edge's_spins_in_r²SCAN_in_%": 0, "share_of_the_conduction_edge's_spins_on_one_axis_in_r²SCAN_in_%": null, "overall_share_of_the_conduction_edge's_spins_on_one_axis_in_r²SCAN_in_%": null, "valley_splitting_of_the_valence_edge_in_r²SCAN_in_meV": 0}, "structure": {"cell": {"a": 5.294, "c": 10.478}, "sites": [["Cu", "4a", 0, 0, 0], ["Al", "4b", 0, 0, 0.5], ["S", "8d", 0.2568, 0.25, 0.125]], "relaxed_in": "r²SCAN", "starting_structure": "a measured one from the Crystallography Open Database"}, "notes_on_the_results": {"notes": ["Band gap with the coupling: 2.27 eV, direct, at Γ, against 2.28 eV without it.", "Without the coupling, the valence edge at Γ has three levels within 169 meV. With it, the second pair of levels there lies 159 meV lower than the first, and the third 195 meV lower. The closest fit to one threefold level has a split-off energy of 62 meV. That doesn't count as a value, since unrelated levels can fit an energy so far under their spread by chance.", "Without the coupling, the conduction edge isn't a threefold level that lies clear of the other bands, so it gets no split-off energy.", "Spins at the valence edge: the band's two branches lie within 1 meV of each other. Near Γ they have no splitting that is linear in k, or one with a coefficient under 0.05 eV Å.", "Spins at the conduction edge: the band's two branches lie within 1 meV of each other. Near Γ they have no splitting that is linear in k, or one with a coefficient under 0.05 eV Å."]}, "run_times": {"this_calculation": ["r²SCAN+SOC single point with band energies (8 atoms, 75 k-points, with a search for the band edges over many further k-points): 32 s on 16 vCPUs (Intel Xeon)."]}}